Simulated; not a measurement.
{"formula": "CsIn5S8", "space_group": "C2/m", "property": "lattice thermal conductivity", "of": {"temperature_K": 600}, "method": {"name": "the phonons' Boltzmann equation with three-phonon, four-phonon and isotope scattering, and wave-like tunnelling between branches, on forces from r²SCAN", "program": "The DFT code, phono3py 4.13 and FourPhonon 1.3, with our own scripts for the force constants", "known_error": "In our tests near 300 K, some in PBEsol, crystals that were too anharmonic for this method or had imaginary modes came out at 0.3 to 4 times the measured value."}, "notes": ["The crystal is taken as perfectly ordered, and any mixing of its elements on one kind of site, as in a solid solution, would usually lower the conductivity, and greatly if their masses differ widely.", "An element's sites are numbered in the order in which the structure lists them.", "Wavevectors q are in the reciprocal axes of the conventional cell.", "The remaining notes are on the crystal's structure and ground state.", "The gap in r²SCAN is typically 20 to 30% too narrow, by our tests."], "caution": "Some of these results are doubtful; see the notes after them.", "structure": {"cell": {"a": 19.189, "b": 3.889, "c": 9.392, "beta": 102.54}, "sites": [["Cs", "2a", 0, 0, 0], ["In", "2d", 0, 0.5, 0.5], ["In", "4i", 0.151, 0, 0.4343], ["In", "4i", 0.2097, 0, 0.84], ["S", "4i", 0.0819, 0, 0.6376], ["S", "4i", 0.2642, 0, 0.3472], ["S", "4i", 0.3331, 0, 0.0174], ["S", "4i", 0.4215, 0, 0.6942]], "relaxed_in": "r²SCAN", "starting_structure": "a calculated one from the Materials Project"}, "values": {"conductivity_W_per_m_K": null}, "ground_state": {"method": "r²SCAN", "program": "dft", "energy_above_hull_meV_per_atom": 1, "magnetic_order": "none"}, "notes_on_the_results": {"notes": ["The conductivity isn't settled, since at 600 K the calculated widths of its phonons are on average 16.6% of their frequencies, counting none as over 100%, and we trust this perturbation theory only up to 8%. Without four-phonon scattering, whose calculated rates are unsure once they are so high, the mean width would be 10.8%. The fitted force constants give no imaginary phonon.", "The solution itself came to 0.51 W/(m K), as a mean over directions. That and the figures below may be far off, and count as no values. In our tests, crystals that were too anharmonic mostly came out at 0.4 to 0.9 times their measured conductivities, but CuI at 4 times. The force constants were fitted to the forces in 100 randomly displaced supercells, with Born charges found by perturbation theory with r²SCAN.", "By direction, the solution came to 0.45 W/(m K) along a, 0.66 along b and 0.44 along c, and its principal values are 0.42, 0.46 and 0.66. The lowest lies 28° from the normal to a and b.", "The heat capacity is 1.66 MJ/(m³ K). In displacements as large as classical thermal motion's, the cubic forces are 27% of the harmonic ones. The strongest bonds set that figure, which says little of a loosely held atom. Over all the modes, most of which carry little heat, the phonons' widths are on average 16.6% of their frequencies, and would be 10.8% without four-phonon scattering. Four-phonon collisions make 37% of the scattering of those that carry the heat.", "Half of the heat is carried by phonons below 53 cm⁻¹, and nine tenths below 209, in a spectrum that reaches 347. Half is carried by free paths of over 1.1 nm, in modes that hold 2.7% of the heat capacity. Half is carried by phonons that are faster than 1.7 km/s, and half by those that live longer than 0.72 ps. These medians follow whichever modes still carry the heat, so more scattering can raise them.", "By frequency, in steps of 25 cm⁻¹ from zero, the shares of the heat are 27, 20, 15, 12, 6, 4, 1, 3, 4 and 3%, with 4% above 250. By branch, counted from the lowest at each wavevector, the first 6 carry 8, 21, 11, 3, 4 and 3%, and the other 36 together 49%.", "These are the 8 modes with the largest shares of the heat on this mesh of 630 wavevectors, each with its number of equivalent wavevectors, its frequency, speed and lifetime, and their joint share: branch 3 at q = (0, 1/15, 0), ×2, 25 cm⁻¹, 4.0 km/s, 6.5 ps, 4.0%; branch 2 at q = (1/3, 0, −1/7), ×2, 14 cm⁻¹, 2.5 km/s, 15 ps, 3.3%; branch 2 at q = (0, 1/15, 1/7), ×4, 18 cm⁻¹, 2.4 km/s, 5.5 ps, 1.9%; branch 2 at q = (1/3, 0, 0), ×2, 11 cm⁻¹, 2.3 km/s, 9.1 ps, 1.8%; branch 2 at q = (0, 0, 1/7), ×2, 10 cm⁻¹, 1.9 km/s, 15 ps, 1.6%; branch 2 at q = (1/3, 1/15, 0), ×4, 20 cm⁻¹, 2.2 km/s, 4.7 ps, 1.5%; branch 3 at q = (0, 0, 1/7), ×2, 19 cm⁻¹, 3.4 km/s, 3.4 ps, 1.3%; branch 3 at q = (0, 1/15, 1/7), ×4, 28 cm⁻¹, 3.0 km/s, 2.3 ps, 1.2%. The modes nearest Γ also stand for the longer waves that the mesh misses, so their shares, and those of the lowest frequencies, depend on the mesh. The four-phonon rates are sampled at random, so the lifetime and share of a mode that is scattered mostly that way can be far off.", "It would be 31% higher without four-phonon scattering, the same with one isotope of each element, and the same by relaxation times, which treat every collision as resisting the flow. Tunnelling between modes gives 61% of it, or 0.32 W/(m K), which is left out of the shares of the heat above. Our own correction for the longest sound waves, which phono3py's mesh samples poorly, gives 4% of the conductivity. In grains of 100 nm, whose walls scatter every phonon, it is 0.50 W/(m K), or 98% as much. That includes 0.32 W/(m K) of tunnelling, which was calculated again with the walls' scattering added to the modes' widths. Of the heat in those grains, tunnelling aside, half is carried below 57 cm⁻¹ and nine tenths below 212, and the lowest three branches carry 37%. With tunnelling, the conductivity within such a grain is 0.45 W/(m K) along a, 0.65 along b and 0.42 along c. Tunnelling isn't calculated again for the mean values without four-phonon scattering and with one isotope of each element, but is held at 0.32 W/(m K).", "By the fitted force constants, the lowest optical mode at Γ is 29 cm⁻¹, moving the atoms mostly along b, with 74% of its kinetic energy on In (40% on In3 and 32% on In2) and 22% on S (10% on S3); and the lowest mode of the waves that double the cell, at the zone-boundary point q = (1, 0, 0), is 13 cm⁻¹, moving the atoms mostly along b, with 68% of its kinetic energy on In (58% on In2), 17% on Cs and 15% on S (11% on S4). Under 40 cm⁻¹ the fit can be off by tens of cm⁻¹, and can hide a weak instability. A mode can be low because its atoms are heavy, so these shares needn't show which atom is held most loosely.", "At 600 K its phonons are strongly damped. Heat then also shifts their frequencies, which is left out, and can change the value by a third or more.", "In its harmonic spectrum, by frozen waves, a mode at Γ or on the zone's boundary is too soft, beside the calculation's noise, to be sure of its frequency or that it's real."]}, "run_times": {"this_property": ["Drawing of randomly displaced supercells: 1 s on 4 vCPUs (AMD EPYC).", "r²SCAN single point, 104 runs: from 5 s (56 atoms, 5 k-points) to 36 s (70 atoms, 18 k-points) on 16 vCPUs (AMD EPYC), summing to 23 min.", "r²SCAN DFPT permittivity and Born charges with their ground state (14 atoms, 60 k-points, further k-points of its own for the field's response): 26 s on 16 vCPUs (AMD EPYC).", "phono3py and FourPhonon, phonon Boltzmann transport with three-phonon scattering and randomly sampled four-phonon processes, after a fit of force constants to given forces (14 atoms, 630 three-phonon q-points): 11 min on 16 vCPUs (AMD EPYC).", "Together these used 9.3 vCPU-hours."]}}